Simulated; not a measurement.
{"formula": "Ti2RuRh9", "space_group": "P4/mmm", "property": "orbital make-up of the electronic states", "method": {"name": "r²SCAN, with Löwdin's projections of the states", "program": "our DFT code", "known_error": "In our tests on 61 crystals, our DFT code and VASP agreed within 0.05 eV on a centre and 1 point on a share nine times in ten, but another choice of orbitals often changes a share by 10 to 60% of itself, and typically moves a centre by 0.1 eV, or by 0.3 for an early metal's d and 0.7 for a metal's p."}, "notes": ["Our DFT code projects the states on free atoms' orbitals, made orthogonal by Löwdin's method, and our own script averages over energy, so counts and shares are approximate.", "A shell's centre is the mean energy of the middle 80% of its filled states, over all its element's atoms, and its marks are the means around their 10% and 90% points. Its count includes its share of the bonds, so a formally empty shell has one too.", "Energies are from the Fermi level, and states are counted down to −12 eV, or −17 for Ti 3d. A shell may have gaps between its marks, so its centre is a mean and needn't be a level. Weight in a distant band can pull a mark far out, and the centre too.", "Densities of states are of both spins, and are converged to about 5%, except beside narrow peaks and in dips. Those at the Fermi level are averaged over about 0.1 eV, so beside a steep edge they take in its tail.", "The rest of the states lies in shells that aren't named, such as most elements' outer s, or in no orbital, as between the atoms. Most metals' empty p shells aren't projected on, so their neighbours' counts and shares take in part of that weight."], "values": {"filled_shells": {"Ti 3d": {"electrons_per_atom": 2.7, "centre_eV": -2.53, "lower_mark_eV": -5.0, "upper_mark_eV": -0.6}, "Ru 4d": {"electrons_per_atom": 7.2, "centre_eV": -3.13, "lower_mark_eV": -5.6, "upper_mark_eV": -0.6}, "Rh 4d": {"electrons_per_atom": 8.2, "centre_eV": -3.05, "lower_mark_eV": -5.2, "upper_mark_eV": -0.9}}, "states_at_the_fermi_level_per_eV_per_atom": 0.72, "mean_states_per_eV_per_atom_in_ranges_from_the_fermi_level": {"−1.5 to 0 eV": 1.16, "−0.3 to 0 eV": 0.76, "0 to 0.3 eV": 0.74, "0 to 1.5 eV": 0.82}, "shares_at_the_fermi_level_percent": {"Rh 4d": 67, "Ru 4d": 17, "Ti 3d": 8, "the rest": 8}, "states_at_the_fermi_level_per_eV_per_atom_of_its_element": {"Ti 3d": 0.36, "Ru 4d": 1.47, "Rh 4d": 0.64}}, "structure": {"cell": {"a": 3.805, "c": 11.486}, "sites": [["Ti", "2g", 0, 0, 0.3384], ["Ru", "1a", 0, 0, 0], ["Rh", "1c", 0.5, 0.5, 0], ["Rh", "2e", 0, 0.5, 0.5], ["Rh", "2h", 0.5, 0.5, 0.3314], ["Rh", "4i", 0, 0.5, 0.1632]], "relaxed_in": "r²SCAN", "starting_structure": "a calculated one from the Alexandria database"}, "ground_state": {"method": "r²SCAN", "program": "our DFT code", "energy_above_hull_meV_per_atom": 16, "magnetic_order": "none"}, "notes_on_the_results": {"notes": ["Within 1.5 eV of the Fermi level the density of states, per eV and atom and averaged over about 0.1 eV, is highest (1.62) at −1.35 eV. Within 1.5 eV of the Fermi level it is lowest (0.41) at +1.30 eV."]}, "run_times": {"this_property": ["Our DFT code, r²SCAN single point with density of states (12 atoms, 243 k-points, 1,734-point k-mesh for the density of states): 12 s on 16 vCPUs (AMD EPYC)."]}}